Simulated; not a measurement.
{"formula": "BiCu2O4", "space_group": "I4_1/a", "property": "dielectric response", "method": {"name": "PBEsol+U (U = 7 eV on Cu) perturbation theory, at 0 K, in its magnetic order and averaged over that order's domains", "program": "dft", "known_error": "In our tests of PBEsol on magnetic insulators, nearly all with a U, the electronic permittivity was typically 17% above the measured one (17 crystals, whose mean errors ran from 5 to 40%), and the static one typically 15% off, mostly too high, and at worst by about 43% (19, many measured at room temperature)."}, "notes": ["The remaining notes are on the crystal's structure and ground state.", "The ground state's two gaps alone don't show whether spin–orbit coupling has inverted the bands.", "r²SCAN can choose the wrong magnetic order, or give one to a crystal that really has none."], "caution": "Some of these results are doubtful; see the notes after them.", "values": {"static_permittivity": null, "electronic_permittivity": null, "ionic_permittivity": null, "refractive_index": null, "principal_refractive_indices": null, "birefringence": null, "reflectance_below_the_gap": null, "electronic_polarisability_Å3_per_formula_unit": null, "static_permittivity_tensor": null, "electronic_permittivity_tensor": null, "born_charges_e": null, "infrared_active_frequencies_cm-1": null, "permittivity_that_each_adds": null, "other_optical_frequencies_cm-1": null, "highest_polar_longitudinal_frequency_cm-1": null}, "structure": {"origin_choice": 2, "cell": {"a": 5.782, "c": 9.705}, "sites": [["Bi", "4a", 0, 0.25, 0.125], ["Cu", "8d", 0, 0, 0.5], ["O", "16f", 0.1434, 0.0293, 0.3254]], "relaxed_in": "r²SCAN", "starting_structure": "a calculated one, made by putting other elements into a structure from the Materials Project or the Crystallography Open Database and relaxing it with the learned potential PET-OMat"}, "ground_state": {"method": "r²SCAN", "program": "dft", "energy_above_hull_meV_per_atom": 0, "magnetic_order": "antiferromagnetic"}, "notes_on_the_results": {"notes": ["Perturbation theory here doesn't take r²SCAN with spin, so the crystal was relaxed again in PBEsol+U, with a U of 7 eV on Cu. These results are for that crystal, and the structure that is given is the one from which it began. The new cell is 0.5% smaller, and its gap on the k-mesh is 0.14 eV.", "The numbers that follow are only as calculated, and are too unsure to count as results. In PBEsol+U the least direct gap is only 0.21 eV, which is too small for us to rely on the response to a field.", "Electronic permittivity ε∞, with the ions held: 19.29 in the plane of a and b and 29.15 along c, with a mean of 22.57. Well below the gap and above the vibrations, the mean gives a refractive index of 4.751, and the birefringence is 1.007, with the higher index for a field along c.", "Born charges in e, as means over directions: Bi +4.94, Cu +1.17 (principal values −0.08, +1.04 and +2.55), O −1.82 (principal values −2.37, −1.73 and −1.36).", "Static permittivity, with the ions free and the cell held: 31.3 in the plane of a and b and 44.2 along c, with a mean of 35.6. Of the 13.0 that the ions add to the mean permittivity, 4.24 comes from the vibration at 120 cm⁻¹ (kinetic energy 50% Cu and 42% Bi), 3.88 from that at 101 cm⁻¹ (44% Bi, 42% Cu and 14% O) and 1.80 from that at 226 cm⁻¹ (64% Cu and 32% O). The polar vibrations' mean frequency, weighted by what each adds and taken over inverse squares, is 131 cm⁻¹.", "Optical vibrations at Γ, without the longitudinal shift, run from 101 to 604 cm⁻¹, and number 39. The lowest optical vibration's kinetic energy is 44% Bi, 42% Cu and 14% O, and the highest one's 89% O and 11% Cu. With the field that a long polar wave brings, the polar vibrations reach 559 cm⁻¹ at most, so the highest frequency is still the 604 of one that isn't polar.", "Spin–orbit coupling may invert the bands, and these values, which leave it out, could then be far off.", "The remaining notes are on the crystal's structure and ground state.", "In its magnetic order, a distortion strains the crystal by up to 1.6% and shifts atoms by up to 0.05 Å, which is averaged out in the structure that is given.", "Without a U, the gap in r²SCAN of a compound with moments on an open d shell can be several times too narrow."]}, "run_times": {"this_property": ["PBEsol+U single point, 4 runs (14 atoms, spin-polarised): from 15 s (36 k-points, light settings) to 37 s (60 k-points) on 4 vCPUs, summing to 89 s.", "PBEsol+U single point, 2 runs (14 atoms, spin-polarised): 26 s (245 k-points) and 28 s (256 k-points) on 16 vCPUs (AMD EPYC).", "PBEsol+U search for the lowest filling of the orbitals, 2 runs (14 atoms, 16 k-points, spin-polarised, light settings): 5 to 44 s each on 4 vCPUs.", "PBEsol+U relaxation (14 atoms, 5×5×5 k-mesh, spin-polarised, 8 steps): 74 s on 16 vCPUs (AMD EPYC).", "PBEsol+U single point with band energies, 3 runs (14 atoms, 245 k-points, spin-polarised): from 32 s (bands at 398 k-points) to 52 s (bands at 122 k-points) on 16 vCPUs (AMD EPYC), summing to 2.0 min.", "PBEsol+U DFPT Γ-point phonons, permittivity and Born charges with their ground state (14 atoms, 245 k-points, spin-polarised): 57 min on 32 vCPUs (Intel Xeon).", "Together these used 32 vCPU-hours."]}}